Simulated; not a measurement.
{"formula": "Y2NiPt", "space_group": "Amm2", "property": "relaxed structure and formation energy", "method": {"name": "r²SCAN", "program": "our DFT code", "known_error": "On alloys and other crystals with few anions or none in our tests, it missed measured formation enthalpies by 0.05 eV per atom and volumes by 1.5% on average. Its competing phases and elements may have used one too. Put on one zero, their energies agreed within 0.13 meV per atom in nine of ten, but about one magnetic run in fifty ended in another state."}, "notes": ["A learned potential took the relaxation's first steps, and DFT finished it. No distortion of lower symmetry was looked for, except any that an order of spins or orbitals brings, so the crystal may be unstable against one.", "The values with spin–orbit coupling rest on a further run, with no atom moved. All the others leave it out. In our tests on six compounds, our DFT code and VASP differed by 0.01 eV per atom on average in the coupling's effect on the formation energy.", "The hull is built from a list of measured and predicted phases of these elements, in the same method. Most of those were relaxed by a learned potential and then loosely by DFT, which in a few left the potential's cell as it was.", "In our tests the cohesive energies of 22 transition metals missed by 0.4 eV per atom on average, and a compound carries its elements' errors in proportion.", "The states at the Fermi level are averaged over about 0.1 eV.", "A label such as Y1 counts that element's sites, in the structure's order.", "The formation energy is relative to hcp Y (ferromagnetic in r²SCAN, unlike the real metal; the moments lower it by about 40 meV per atom), ferromagnetic fcc Ni and fcc Pt."], "values": {"formation_energy_eV_per_atom": -0.862, "energy_above_hull_meV_per_atom": 0, "cohesive_energy_eV_per_atom": 5.51, "band_gap_eV": 0.0, "states_at_fermi_level_per_eV_per_atom": 0.73, "unenhanced_sommerfeld_coefficient_mJ_per_K2_per_mol_of_atoms": 1.72, "density_g_per_cm3": 8.44, "volume_Å3_per_atom": 21.22, "magnetic_order": "none", "formation_energy_with_spin_orbit_eV_per_atom": -0.851, "band_gap_with_spin_orbit_eV": 0.0, "states_at_fermi_level_with_spin_orbit_per_eV_per_atom": 0.73, "dimensions_of_bonding": 3, "is_polar": true, "nearest_neighbours_Å": {"Ni–Pt": 2.66, "Y–Ni": 2.92}, "neighbours": {"Y1": "3 Ni (1 at 2.92 and 2 at 2.97 Å), 4 Pt at 2.95 Å and 6 Y (2 at 3.61 and 4 at 3.66 Å)", "Y2": "4 Ni at 2.94 Å, 3 Pt at 2.95 Å and 6 Y (2 at 3.61 and 4 at 3.66 Å)", "Ni": "2 Pt at 2.66 Å and 7 Y (1 at 2.92, 4 at 2.94 and 2 at 2.97 Å)", "Pt": "2 Ni at 2.66 Å (106° apart) and 7 Y at 2.95 Å"}, "shortest_distances_of_other_pairs_Å": {"Ni–Ni": 3.85, "Pt–Pt": 3.85}, "lowest_mixture_of_other_formulas": [{"formula": "Y4NiPt3", "space_group": "Pm", "share_of_atoms": 0.667, "formation_energy_eV_per_atom": -1.107, "structure_is_from": "OQMD"}, {"formula": "YNi", "space_group": "Pnma", "share_of_atoms": 0.333, "formation_energy_eV_per_atom": -0.374, "structure_is_from": "the Materials Project"}], "energy_above_that_mixture_meV_per_atom": 0}, "structure": {"cell": {"a": 4.254, "b": 3.846, "c": 10.377}, "sites": [["Y", "2a", 0, 0, 0], ["Y", "2b", 0.5, 0, 0.2813], ["Ni", "2a", 0, 0, 0.7185], ["Pt", "2b", 0.5, 0, 0.5653]], "relaxed_in": "r²SCAN", "before_relaxation": {"source": "a calculated one from the Alexandria database", "space_group": "Amm2", "cell": {"a": 4.291, "b": 3.861, "c": 10.414}, "sites": [["Y", "2a", 0, 0, 0], ["Y", "2b", 0.5, 0, 0.2814], ["Ni", "2a", 0, 0, 0.7191], ["Pt", "2b", 0.5, 0, 0.5648]]}}, "notes_on_the_results": {"notes": ["Another structure of this formula, one from Alexandria in space group P2_1/m, lies 2 meV per atom below the crystal, which counts as a tie, and has nearly the same volume.", "The relaxed crystal is itself among the listed phases, one built by analogy with a form of Ce₂NiPt.", "No lower state came from starting with parallel or opposed spins."]}, "run_times": {"relaxation_and_ground_state": ["The learned potential PET-OMat, first guess at the structure, which DFT may not use (4 atoms): 10 s on 4 vCPUs (Intel Xeon).", "Our DFT code, r²SCAN single point, 9 runs: from 10 s (4 atoms, 540 k-points, light settings) to 34 s (4 atoms, 420 k-points, spin-polarised, light settings) on 4 vCPUs (AMD EPYC), summing to 3.0 min.", "Our DFT code, r²SCAN single point, 2 runs (8 atoms, 270 k-points, spin-polarised, light settings): 17 to 21 s each on 16 vCPUs (AMD EPYC).", "Our DFT code, r²SCAN relaxation (4 atoms, 480 k-points, 5 steps): 20 s on 4 vCPUs (AMD EPYC).", "Our DFT code, r²SCAN relaxation (4 atoms, 2,808 k-points, 6 steps): 30 s on 16 vCPUs (AMD EPYC).", "Our DFT code, r²SCAN single point with band energies (4 atoms, 480 k-points, bands at 418 k-points): 32 s on 4 vCPUs (AMD EPYC).", "Our DFT code, r²SCAN single point with density of states (4 atoms, 1,944 k-points): 44 s on 4 vCPUs (AMD EPYC).", "Our DFT code, r²SCAN+SOC single point with density of states (4 atoms, 1,944 k-points): 34 s on 16 vCPUs (AMD EPYC).", "Together these used 46 vCPU-minutes."]}}